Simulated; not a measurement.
{"formula": "RbKBa2Br6", "space_group": "R3", "property": "electric field gradients and quadrupole couplings", "method": {"name": "r²SCAN+rVV10", "program": "dft", "known_error": "In our tests on 74 crystals, 83 quadrupole couplings of various elements lay typically 10% from the measured ones, and within 25% four times in five, though small ones can be far off."}, "notes": ["The gradients are for atoms at rest. Vzz is the tensor's principal value of largest size. A coupling is the size of eQVzz/h, for the isotope's tabulated quadrupole moment Q (Stone, IAEA, INDC(NDS)-0833, 2021). A site's number counts its element's sites in the structure's order.", "The remaining notes are on the crystal's structure and ground state.", "The gap of a halide in r²SCAN+rVV10 is typically 25 to 35% too narrow, by our tests."], "structure": {"cell": {"a": 8.363, "c": 21.027}, "sites": [["Rb", "3a", 0, 0, 0], ["K", "3a", 0, 0, 0.494], ["Ba", "3a", 0, 0, 0.2811], ["Ba", "3a", 0, 0, 0.7842], ["Br", "9b", 0.0129, 0.3018, 0.8831], ["Br", "9b", 0.0339, 0.638, 0.0505]], "relaxed_in": "r²SCAN+rVV10", "starting_structure": "a calculated one from the Alexandria database"}, "values": {"sites": {"Rb": {"Vzz_1e21_V_per_m2": 2.01, "asymmetry": 0.0, "isotope": "87Rb", "quadrupole_coupling_size_MHz": 6.49, "highest_NQR_line_MHz": 3.25}, "K": {"Vzz_1e21_V_per_m2": 0.56, "asymmetry": 0.0, "isotope": "39K", "quadrupole_coupling_size_MHz": 0.82, "highest_NQR_line_MHz": 0.41}, "Ba1": {"Vzz_1e21_V_per_m2": 2.53, "asymmetry": 0.0, "isotope": "137Ba", "quadrupole_coupling_size_MHz": 14.4, "highest_NQR_line_MHz": 7.22}, "Ba2": {"Vzz_1e21_V_per_m2": 2.81, "asymmetry": 0.0, "isotope": "137Ba", "quadrupole_coupling_size_MHz": 16.0, "highest_NQR_line_MHz": 8.0}, "Br1": {"Vzz_1e21_V_per_m2": 3.52, "asymmetry": 0.45, "Vzz_axis": "at 22° to its shortest bond (to Ba)", "isotope": "79Br", "quadrupole_coupling_size_MHz": 26.3, "highest_NQR_line_MHz": 13.6}, "Br2": {"Vzz_1e21_V_per_m2": 4.12, "asymmetry": 0.13, "Vzz_axis": "at 23° to its shortest bond (to Ba)", "isotope": "79Br", "quadrupole_coupling_size_MHz": 30.8, "highest_NQR_line_MHz": 15.4}}}, "ground_state": {"method": "r²SCAN+rVV10", "program": "dft", "energy_above_hull_meV_per_atom": 87, "magnetic_order": "none"}, "notes_on_the_results": {"notes": ["By Löwdin's projections, Br1's p orbital along the axis of Vzz holds 1.81 electrons, and the two across it 1.89 each on average; Br2's p orbital along the axis of Vzz holds 1.81 electrons, and the two across it 1.89 each on average. These counts move charge from anions to cations, so they compare only between sites with like neighbours, and to about 0.03 electron. In our tests an imbalance of under 0.2 electron followed the gradient poorly."]}, "run_times": {"this_property": ["r²SCAN+rVV10 single point with electric field gradients (10 atoms, 98 k-points): 29 s on 4 vCPUs (Intel Xeon).", "r²SCAN+rVV10 single point (10 atoms, 98 k-points): 55 s on 4 vCPUs (Intel Xeon).", "Together these used 5.6 vCPU-minutes."]}}